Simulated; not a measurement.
{"material": "amorphous SiO₂/largely crystalline HfO₂ with an oxide layer of 75% Sc and 25% Ba", "family": "dipole layers between amorphous silica and largely crystalline hafnia", "design": {"dopant": "Ba", "codopant": "Sc", "share": 75}, "added_cations_1e14_per_cm2": {"Ba": 1.81, "Sc": 5.44}, "method": "Learned potentials made this structure. NEP89 quenched the two films, and PET-MAD relaxed them, and then, with every mass set to 25 u, melted the middle of the stack at 5000 K, held it at 3200 K for 4.5 ps, cooled it to 1400 K in 9 ps and then to 100 K, and relaxed it. r²SCAN at 500 eV (PAW, Γ point, dipole correction) then relaxed it for up to 12 steps, towards 0.12 eV/Å. Atoms tagged 0 stayed where the potentials put them, and those tagged 2 moved as one body. The undoped stacks' and crystalline oxides' values were calculated beforehand in the DFT code, with the same PAW files. A threshold shift is the vacuum step of a blank, which is the same stack with a layer of HfO₂, less this stack's.", "check_against_measurements": "This method missed its check: for six elements, differences between mean shifts were 0.32 V off, where 0.25 was allowed and predicting no change gives 0.44. That supports a large change's direction, and not its size. The other quantities are unchecked. No measured shift was compared for Ba. Measured with Sc alone, in other stacks: −0.05 V for a whole film of its oxide, with fixed charge taken out (Adachi et al., ECS Transactions 11(4), 157, 2007).", "limits": "There is no silicon channel, gate metal or fixed charge, and the layer was put at the interface by hand. The potentials have no explicit long-range electrostatics. PET-MAD's energies favour large dipoles more than r²SCAN's do, so it probably exaggerates differences between layers. The slab's free faces can set its gap. The melt's height is fixed by an assumed volume for each oxide, which the added thickness mostly repeats.", "note": "This is one small glass. Its step scatters from glass to glass by 0.6 to 1.2 V, depending on the layer, so only the mean of many is a prediction. A state's shares are as the DFT code divides it among the atoms, and another division would give other shares.", "zero_of_the_shifts": "The blank only adds HfO₂ to HfO₂, which should shift nothing, yet its vacuum step lies 0.26 ± 0.05 V from that of the stack with no layer, for an unknown cause. So the zero of these shifts is unsure by about that much, and those from the blank were mostly more negative than the measured ones.", "threshold_shift_of_all_cells_V": {"mean": -0.555, "standard_error": 0.081, "cells": 128, "mean_from_the_stack_with_no_layer": -0.291}, "r2SCAN": {"vacuum_step_hafnia_less_silica_eV": -1.603, "slab_gap_eV": 3.583, "highest_filled_state_shares": {"O": 0.94, "Si": 0.04, "Hf": 0.0, "Sc": 0.0, "Ba": 0.01}, "lowest_empty_state_shares": {"O": 0.34, "Si": 0.0, "Hf": 0.29, "Sc": 0.37, "Ba": 0.0}, "threshold_shift_V": -0.023, "largest_force_left_eV_per_angstrom": 0.09, "dopants": {"Ba": {"effective_coordination_number": 6.79, "oxygen_bond_angstrom": 2.788, "share_of_its_oxygens_on_Si": 0.62, "share_of_its_oxygens_on_Hf": 0.62}, "Sc": {"effective_coordination_number": 4.67, "oxygen_bond_angstrom": 2.049, "share_of_its_oxygens_on_Si": 0.32, "share_of_its_oxygens_on_Hf": 0.8}}, "Si_O_Si_bridges": 41, "oxygens_on_one_Si": 14, "O_O_bonds": 0}, "structure_from_the_learned_potentials": {"cell_angstrom": [10.5, 10.5, 29.0], "elements": "O Si O O O O O O O O O O O Si Si Si O O Si Si O O O O Si Si O Si Si O Si O Si O O O O Si O Si Si O O O Si O O O O O Si O O O O O O O Si O Si O Si O O Si Si Si Si O O O O Hf O O O Hf O O O Hf O O Hf O O Hf Hf O O Hf O O O O Hf O O O O Hf Hf O Hf O Hf Hf O Hf O O O Hf O O Hf O O Hf O O O Hf Hf O Hf O O O O Hf Hf O O Hf O O O O O Hf O O Sc O Ba O O O O Sc Ba O Sc Sc O O O Sc O Sc O", "tags": "1001100011101111001100100000111001101100011111010110100111100001110011001211212221112211222111111221212222212112122211212211211122122112211122211111111111111111111", "positions_angstrom": [[7.77, 6.77, 9.677], [8.002, 7.991, 6.165], [7.133, 3.147, 7.536], [6.833, 4.618, 10.376], [2.591, 5.237, 11.019], [8.863, 3.274, 5.629], [6.727, 7.056, 5.779], [1.797, 2.548, 8.615], [8.983, 0.264, 11.556], [5.463, 3.289, 12.206], [2.978, 8.616, 10.436], [3.029, 1.208, 6.701], [0.832, 9.806, 11.562], [5.962, 9.122, 12.356], [8.119, 0.806, 12.785], [2.97, 5.52, 15.349], [7.755, 9.486, 5.504], [6.931, 1.698, 5.28], [7.367, 7.198, 14.237], [1.833, 8.55, 11.569], [6.109, 5.636, 7.912], [7.339, 0.576, 7.64], [0.304, 2.322, 10.759], [2.779, 5.827, 8.517], [5.842, 5.8, 6.324], [6.678, 1.872, 8.407], [9.803, 2.257, 8.084], [6.895, 0.259, 6.081], [4.086, 9.769, 9.987], [0.82, 5.032, 12.895], [1.04, 5.646, 11.376], [10.271, 7.116, 8.297], [10.006, 3.238, 6.766], [6.72, 8.011, 15.518], [4.401, 3.845, 9.848], [5.298, 10.439, 6.083], [4.946, 6.361, 10.044], [5.793, 3.391, 10.631], [10.113, 4.796, 7.212], [2.876, 5.554, 6.917], [8.895, 7.682, 8.955], [6.682, 2.144, 10.002], [8.03, 2.411, 12.565], [6.974, 7.9, 12.795], [10.064, 10.04, 10.597], [8.695, 0.641, 14.331], [8.03, 8.326, 7.75], [6.435, 3.124, 15.447], [1.516, 6.285, 6.332], [8.621, 1.815, 17.203], [3.454, 8.4, 14.201], [4.183, 9.732, 8.249], [6.688, 0.029, 12.831], [0.881, 2.665, 6.116], [4.234, 6.1, 6.194], [9.321, 8.722, 10.089], [0.935, 7.239, 11.318], [3.697, 0.657, 10.638], [3.674, 5.339, 9.813], [3.01, 3.944, 6.724], [10.464, 6.344, 6.873], [6.355, 4.455, 5.509], [4.367, 0.51, 7.287], [10.33, 4.902, 10.646], [0.165, 0.282, 9.29], [6.435, 5.912, 9.479], [2.219, 2.569, 7.035], [7.271, 3.165, 5.924], [0.42, 1.89, 9.216], [5.477, 9.194, 10.812], [9.401, 7.14, 5.866], [5.075, 1.674, 8.189], [2.089, 8.699, 18.035], [9.187, 10.1, 23.292], [4.961, 7.642, 17.873], [0.858, 0.769, 16.078], [5.687, 8.637, 21.899], [7.721, 3.651, 17.06], [2.187, 0.86, 21.713], [2.188, 3.385, 21.901], [7.438, 0.894, 23.668], [9.15, 1.516, 19.269], [0.39, 2.339, 19.983], [8.64, 4.722, 13.215], [7.436, 7.518, 22.189], [3.936, 6.145, 23.66], [1.373, 5.634, 15.734], [4.337, 2.849, 16.21], [2.188, 10.102, 23.294], [3.938, 8.953, 23.72], [9.185, 0.854, 21.71], [5.681, 8.532, 19.485], [7.305, 1.992, 19.99], [3.679, 7.755, 20.087], [1.768, 4.928, 18.745], [7.2, 5.582, 17.688], [2.712, 0.294, 16.682], [3.938, 0.894, 23.664], [2.188, 8.635, 21.902], [2.285, 8.527, 13.12], [5.688, 6.111, 21.707], [3.15, 6.515, 18.545], [3.937, 2.27, 22.193], [9.187, 3.38, 21.904], [5.687, 4.854, 23.289], [7.434, 3.704, 23.719], [3.936, 7.521, 22.191], [8.485, 5.878, 19.44], [7.436, 8.952, 23.716], [2.398, 9.541, 19.912], [4.363, 5.326, 19.41], [0.438, 3.701, 23.719], [7.394, 7.501, 20.0], [5.688, 10.103, 23.292], [9.189, 8.632, 21.901], [0.434, 6.142, 23.669], [9.964, 1.857, 15.318], [4.079, 2.542, 20.047], [9.191, 6.104, 21.708], [2.223, 2.769, 19.203], [2.182, 6.109, 21.71], [3.938, 3.704, 23.719], [9.893, 6.643, 18.058], [9.819, 3.507, 12.074], [0.437, 7.515, 22.194], [9.52, 3.977, 15.864], [5.669, 4.025, 19.835], [3.508, 4.116, 14.769], [0.438, 8.951, 23.72], [7.437, 6.145, 23.66], [0.211, 2.552, 13.647], [2.187, 4.853, 23.292], [7.436, 2.267, 22.194], [0.678, 8.179, 20.119], [6.608, 9.992, 18.598], [0.438, 2.266, 22.193], [5.687, 3.387, 21.898], [5.89, 3.157, 18.006], [3.222, 9.202, 15.567], [2.15, 0.732, 18.754], [5.69, 0.861, 21.712], [9.187, 4.852, 23.293], [0.435, 0.892, 23.664], [2.603, 2.858, 17.278], [0.262, 4.962, 17.448], [4.575, 0.995, 17.371], [6.5, 10.442, 15.887], [3.858, 5.618, 16.757], [6.541, 5.778, 14.52], [7.405, 4.612, 20.377], [9.624, 10.231, 18.794], [0.019, 8.555, 18.366], [2.901, 2.204, 12.415], [3.622, 1.408, 15.12], [6.82, 3.937, 13.563], [10.057, 5.5, 14.399], [4.768, 8.999, 13.464], [8.956, 7.097, 14.487], [9.232, 4.071, 18.513], [5.83, 6.501, 16.485], [3.573, 6.799, 14.528], [5.534, 1.035, 19.212], [4.33, 10.074, 19.891]]}, "structure_after_r2SCAN": {"cell_angstrom": [10.5, 10.5, 29.0], "elements": "O Si O O O O O O O O O O O Si Si Si O O Si Si O O O O Si Si O Si Si O Si O Si O O O O Si O Si Si O O O Si O O O O O Si O O O O O O O Si O Si O Si O O Si Si Si Si O O O O Hf O O O Hf O O O Hf O O Hf O O Hf Hf O O Hf O O O O Hf O O O O Hf Hf O Hf O Hf Hf O Hf O O O Hf O O Hf O O Hf O O O Hf Hf O Hf O O O O Hf Hf O O Hf O O O O O Hf O O Sc O Ba O O O O Sc Ba O Sc Sc O O O Sc O Sc O", "tags": "1001100011101111001100100000111001101100011111010110100111100001110011001211212221112211222111111221212222212112122211212211211122122112211122211111111111111111111", "positions_angstrom": [[7.808, 6.738, 9.68], [8.002, 7.991, 6.165], [7.133, 3.147, 7.536], [6.828, 4.615, 10.389], [2.689, 5.307, 11.01], [8.863, 3.274, 5.629], [6.727, 7.056, 5.779], [1.797, 2.548, 8.615], [8.955, 0.369, 11.397], [5.396, 3.312, 12.128], [3.009, 8.679, 10.443], [3.029, 1.208, 6.701], [0.797, 9.838, 11.551], [6.021, 9.314, 12.13], [8.085, 0.992, 12.578], [3.017, 5.676, 15.096], [7.755, 9.486, 5.504], [6.931, 1.698, 5.28], [7.465, 7.457, 13.979], [1.84, 8.615, 11.542], [6.109, 5.636, 7.912], [7.339, 0.576, 7.64], [0.295, 2.323, 10.706], [2.779, 5.827, 8.517], [5.842, 5.8, 6.324], [6.678, 1.872, 8.407], [9.803, 2.257, 8.084], [6.895, 0.259, 6.081], [4.089, 9.833, 9.939], [0.844, 5.088, 12.733], [1.12, 5.709, 11.239], [10.271, 7.116, 8.297], [10.006, 3.238, 6.766], [6.78, 8.239, 15.255], [4.422, 3.876, 9.737], [5.298, 10.439, 6.083], [4.987, 6.395, 10.037], [5.762, 3.383, 10.571], [10.113, 4.796, 7.212], [2.876, 5.554, 6.917], [8.895, 7.682, 8.955], [6.68, 2.143, 9.992], [8.038, 2.595, 12.358], [7.119, 8.185, 12.548], [10.058, 10.062, 10.545], [8.624, 0.796, 14.123], [8.03, 8.326, 7.75], [6.429, 3.419, 15.134], [1.516, 6.285, 6.332], [8.599, 2.044, 16.901], [3.564, 8.591, 14.063], [4.183, 9.732, 8.249], [6.623, 0.277, 12.584], [0.881, 2.665, 6.116], [4.234, 6.1, 6.194], [9.31, 8.733, 10.081], [0.971, 7.295, 11.249], [3.692, 0.707, 10.606], [3.727, 5.376, 9.775], [3.01, 3.944, 6.724], [10.464, 6.344, 6.873], [6.355, 4.455, 5.509], [4.367, 0.51, 7.287], [10.469, 4.96, 10.431], [0.208, 0.256, 9.234], [6.458, 5.913, 9.469], [2.219, 2.569, 7.035], [7.271, 3.165, 5.924], [0.432, 1.866, 9.182], [5.543, 9.294, 10.598], [9.401, 7.14, 5.866], [5.075, 1.674, 8.189], [2.054, 8.916, 17.656], [9.155, 10.332, 22.906], [4.877, 7.766, 17.488], [0.814, 0.883, 15.776], [5.654, 8.868, 21.513], [7.709, 3.895, 16.735], [2.155, 1.091, 21.326], [2.156, 3.616, 21.515], [7.405, 1.125, 23.282], [9.119, 1.7, 18.946], [0.357, 2.544, 19.613], [8.682, 4.941, 12.96], [7.404, 7.75, 21.803], [3.903, 6.376, 23.274], [1.446, 5.891, 15.486], [4.326, 3.162, 15.947], [2.155, 10.333, 22.908], [3.906, 9.184, 23.334], [9.153, 1.086, 21.323], [5.624, 8.713, 19.075], [7.261, 2.225, 19.625], [3.627, 7.947, 19.707], [1.75, 5.096, 18.438], [7.204, 5.832, 17.296], [2.699, 0.594, 16.376], [3.905, 1.126, 23.278], [2.155, 8.866, 21.515], [2.294, 8.566, 13.096], [5.656, 6.342, 21.321], [3.132, 6.662, 18.204], [3.905, 2.501, 21.807], [9.155, 3.611, 21.518], [5.655, 5.085, 22.903], [7.402, 3.936, 23.333], [3.903, 7.752, 21.804], [8.471, 6.13, 19.059], [7.404, 9.184, 23.33], [2.355, 9.73, 19.523], [4.314, 5.529, 19.136], [0.406, 3.933, 23.333], [7.349, 7.734, 19.618], [5.656, 10.334, 22.906], [9.156, 8.863, 21.515], [0.402, 6.374, 23.283], [9.906, 1.992, 15.1], [4.059, 2.751, 19.677], [9.158, 6.335, 21.322], [2.194, 2.976, 18.872], [2.149, 6.34, 21.324], [3.905, 3.935, 23.332], [9.906, 6.848, 17.685], [9.838, 3.646, 11.892], [0.404, 7.746, 21.808], [9.532, 4.193, 15.578], [5.655, 4.243, 19.482], [3.486, 4.327, 14.379], [0.405, 9.182, 23.334], [7.404, 6.377, 23.274], [0.178, 2.68, 13.46], [2.154, 5.084, 22.906], [7.404, 2.498, 21.808], [0.634, 8.398, 19.729], [6.535, 10.174, 18.191], [0.405, 2.498, 21.807], [5.655, 3.618, 21.512], [5.876, 3.432, 17.652], [3.429, 9.515, 15.353], [2.138, 0.946, 18.42], [5.657, 1.092, 21.326], [9.155, 5.083, 22.906], [0.403, 1.123, 23.278], [2.502, 3.036, 16.928], [0.247, 5.133, 17.142], [4.551, 1.328, 17.084], [6.299, 10.681, 15.493], [3.919, 5.521, 16.501], [6.6, 6.052, 14.16], [7.379, 4.873, 19.993], [9.615, 10.441, 18.434], [0.008, 8.768, 17.943], [2.824, 2.361, 12.306], [3.623, 1.688, 14.836], [6.832, 4.192, 13.263], [10.077, 5.706, 14.159], [4.818, 9.127, 13.208], [9.044, 7.344, 14.243], [9.217, 4.304, 18.2], [5.792, 6.694, 16.07], [3.793, 7.027, 14.534], [5.51, 1.227, 18.888], [4.298, 10.257, 19.52]]}, "run_times": ["melt and quench of 2 cells with the learned potential PET-MAD, 64 runs (163 atoms): 2,089 to 5,390 s each on 4 vCPUs (AMD EPYC, Intel Xeon).", "r²SCAN relaxation, 128 runs (163 atoms): 116 to 1,160 s each on 16 vCPUs (AMD EPYC, Intel Xeon).", "HSE06 single point, 4 runs (163 atoms): 442 to 1,558 s each on 16 vCPUs (AMD EPYC, Intel Xeon)."]}